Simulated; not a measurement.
{"formula": "C9H9N3O2", "space_group": "P-1", "property": "spin–orbit splittings at the band edges", "method": {"name": "r²SCAN with spin–orbit coupling", "program": "dft", "known_error": "In our tests on 11 semiconductors with no atom heavier than tellurium, r²SCAN's split-off energies were typically 5% under the measured ones (in Carrier and Wei, arXiv:cond-mat/0403409), while its gaps are usually too narrow, and its spin splittings have had only one test against measurement (Sakano et al., arXiv:1205.3005)."}, "notes": ["The bands, and so the gap, were made self-consistent with spin–orbit coupling, with no atom moved.", "The crystal has an inversion, which with time reversal keeps every level twofold, so no band's spins are split.", "Coordinates of k are in the reciprocal axes of the conventional cell."], "caution": "The crystal's structure or ground state is in some doubt; see the notes after the results.", "structure": {"cell": {"a": 6.419, "b": 6.853, "c": 10.578, "alpha": 76.56, "beta": 75.38, "gamma": 66.4}, "sites": [["C", "2i", 0.0055, 0.2686, 0.2724], ["C", "2i", 0.0429, 0.761, 0.3306], ["C", "2i", 0.0523, 0.7349, 0.591], ["C", "2i", 0.1418, 0.6925, 0.8249], ["C", "2i", 0.1582, 0.2276, 0.4497], ["C", "2i", 0.1641, 0.2133, 0.5829], ["C", "2i", 0.2534, 0.7257, 0.3684], ["C", "2i", 0.2577, 0.7143, 0.4988], ["C", "2i", 0.375, 0.2261, 0.1112], ["H", "2i", 0.0619, 0.8026, 0.898], ["H", "2i", 0.3045, 0.71, 0.7726], ["H", "2i", 0.1803, 0.529, 0.8794], ["H", "2i", 0.3213, 0.1779, 0.6181], ["H", "2i", 0.2931, 0.1881, 0.0467], ["H", "2i", 0.4063, 0.7097, 0.2931], ["H", "2i", 0.4145, 0.6907, 0.5311], ["H", "2i", 0.3928, 0.3819, 0.0719], ["H", "2i", 0.4551, 0.8969, 0.8817], ["O", "2i", 0.1338, 0.2077, 0.8425], ["O", "2i", 0.2235, 0.7674, 0.1126], ["N", "2i", 0.044, 0.774, 0.1919], ["N", "2i", 0.2344, 0.2338, 0.2422], ["N", "2i", 0.3342, 0.2079, 0.3456]], "relaxed_in": "r²SCAN+rVV10", "starting_structure": "a measured one from the Crystallography Open Database"}, "values": {"r²SCAN_gap_without_the_coupling_eV": 1.6, "r²SCAN_gap_with_the_coupling_eV": 1.6, "valence_top_at": "near k = (−0.12, 0.21, 0.38)", "conduction_bottom_at": "near k = (0.25, 0.27, −0.27)", "valence_spin_splitting_meV": 0, "valence_spin_splitting_coefficient_α_eV_Å": 0, "conduction_spin_splitting_meV": 0, "conduction_spin_splitting_coefficient_α_eV_Å": 0}, "ground_state": {"method": "r²SCAN+rVV10", "program": "dft", "energy_above_hull_meV_per_atom": 352, "magnetic_order": "none"}, "notes_on_the_results": {"notes": ["Without the coupling, neither edge is a threefold level that lies clear of the other bands, so no split-off energy is given.", "The remaining notes are on the crystal's structure and ground state.", "Its volume ends 8% smaller than in the measured structure from which it began. The calculation leaves out thermal and zero-point expansion.", "In our tests on crystals of molecules, so narrow a gap in r²SCAN+rVV10 was typically 25 to 40% narrower than HSE06's, which may itself be too narrow."]}, "run_times": {"this_property": ["r²SCAN single point, 2 runs (46 atoms): 6 s (24 k-points) and 23 s (108 k-points) on 16 vCPUs (AMD EPYC).", "r²SCAN single point with band energies, 2 runs (46 atoms, 24 k-points): 17 s (bands at 115 k-points) and 18 s (bands at 61 k-points) on 16 vCPUs.", "r²SCAN+SOC single point with band energies (46 atoms, 24 k-points, with a search for the band edges over many further k-points): 35 s on 16 vCPUs (Intel Xeon).", "Together these used 26 vCPU-minutes."]}}